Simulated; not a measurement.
{"formula": "GaAlP2", "space_group": "I-42d", "property": "point defect", "of": {"defect": "P on Al's site"}, "method": {"name": "HSE06 supercell at one k-point, with the atoms held where r²SCAN left them after a search in PBEsol, and corrected for its size", "program": "VASP 6.6.1, with our DFT code for the band gap and the permittivities, and pydefect 0.10.1 for the correction", "known_error": "This sort of defect wasn't checked systematically, but donors' levels deeper than 0.1 eV were 0.3 eV from measured ones on average, and anion vacancies' 0.5 eV."}, "notes": ["Only the nearest neighbours are listed, so longer bonds may be left out.", "The remaining notes are on the crystal's structure and ground state.", "The gap in r²SCAN is typically 20 to 30% too narrow, by our tests."], "caution": "Some of these results are doubtful; see the notes after them.", "values": {"host_band_gap_eV": 2.28, "stable_charges": [2, 1, 0, -1], "transition_levels": [{"charges": "+2/+1", "above_valence_band_eV": 1.21, "below_conduction_band_eV": 1.07}, {"charges": "+1/0", "above_valence_band_eV": 1.57, "below_conduction_band_eV": 0.72}, {"charges": "0/-1", "above_valence_band_eV": 2.07, "below_conduction_band_eV": 0.21}]}, "structure": {"cell": {"a": 5.465, "c": 10.935}, "sites": [["Ga", "4a", 0, 0, 0], ["Al", "4b", 0, 0, 0.5], ["P", "8d", 0.2496, 0.25, 0.125]], "relaxed_in": "r²SCAN", "starting_structure": "a calculated one from the Alexandria database"}, "ground_state": {"method": "r²SCAN", "program": "our DFT code", "energy_above_hull_meV_per_atom": 4, "magnetic_order": "none"}, "notes_on_the_results": {"notes": ["Charges from +2 to −2 were calculated, in a supercell of 48 atoms whose images lie 10.2 Å apart. There, at one mean-value k-point, away from Γ, VASP relaxed 21 defect structures with PBEsol, and then, with r²SCAN, the best at each charge that the defect held. A relaxation stops, often at its first step in the second functional, once it is predicted to gain under 4 meV more in the first or 8 meV in the second, and that gain is counted. One that runs out of steps may have up to 50 meV left. The size correction (after Kumagai and Oba) uses a static permittivity of 10.4.", "VASP then ran HSE06 on five of the defect's structures and on the perfect cell, with the atoms held. Those are the states that were stable in r²SCAN or might become so, and the hybrid hasn't tested any other charge. The valence-band top is the perfect cell's highest level, moved by r²SCAN's step from its k-point to the true top, and the gap of 2.3 eV is HSE06's by our DFT code.", "As the Fermi level rises through the gap, the defect's charge goes from +2 to +1, then 0, then −1. (+2/+1) lies 1.21 eV above the valence-band top and 1.07 eV below the conduction-band bottom. (+1/0) lies 1.57 eV above the valence-band top and 0.72 eV below the conduction-band bottom. (0/−1) lies 2.07 eV above the valence-band top and 0.21 eV below the conduction-band bottom.", "Counting from the valence-band top, the study from r²SCAN's energies, in the same gap, has (+2/+1) at 1.10 eV; (+1/0) at 1.51 eV; (0/−1) at 2.05 eV.", "At a charge of +2, it has 4 P at 2.25 Å, where Al had 4 P at 2.37 Å. At a charge of +1, with one unpaired electron and 64% of the atoms' spin on three P, it has 4 P at 2.29 to 2.34 Å, where Al had 4 P at 2.37 Å. At a charge of 0, it has 4 P at 2.32 to 2.44 Å, where Al had 4 P at 2.37 Å. At a charge of −1, with one unpaired electron and 70% of the atoms' spin on three P, it has 3 P at 2.24 to 2.31 Å, where Al had 4 P at 2.37 Å (of which 1 P is now 3.34 Å away), and lies 1.1 Å off the site.", "Another form of this crystal is 1 meV per atom lower, so this one may be unstable to a distortion that this supercell can't hold."]}, "run_times": {"this_property": ["Our DFT code, r²SCAN single point (8 atoms, 75 k-points): 6 s on 4 vCPUs (AMD EPYC).", "Our DFT code, HSE06 single point with band energies (8 atoms, 75 k-points, bands at 3 k-points): 28 s on 16 vCPUs (AMD EPYC).", "Our DFT code, r²SCAN single point with band energies (8 atoms, 147 k-points, bands at 4 k-points): 9 s on 4 vCPUs (AMD EPYC).", "Our DFT code, r²SCAN DFPT Γ-point phonons, permittivity and Born charges with their ground state (8 atoms, 5×5×5 k-mesh, further k-points of its own for the field's response): 27 s on 16 vCPUs (AMD EPYC).", "pydefect, finite-size charge corrections, 24 runs: 2 to 3 s each on 4 vCPUs (AMD EPYC), summing to 50 s.", "Its runs, timed or not, include those on the perfect crystal, and the semilocal search for the defect's structures."]}}